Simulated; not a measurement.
{"formula": "Ba2BiSbO6", "space_group": "C2/m", "property": "point defect", "of": {"defect": "Bi on Ba's site"}, "method": {"name": "DD-RSH-CAM supercell at one k-point, with the atoms held where r²SCAN left them after a search in PBEsol, and corrected for its size", "program": "VASP 6.6.1, with our DFT code for the band gap and the permittivities, and pydefect 0.10.1 for the correction", "known_error": "This sort of defect wasn't checked systematically, but donors' levels deeper than 0.1 eV were 0.4 eV from measured ones on average, and anion vacancies' 0.2 eV."}, "notes": ["Charges from +3 to +1 were calculated, in a supercell of 60 atoms whose images lie 10.5 Å apart. There, at one mean-value k-point, away from Γ, VASP relaxed ten defect structures with PBEsol, and then, with r²SCAN, the best at each charge that the defect held. A relaxation stops, often at its first step in the second functional, once it is predicted to gain under 4 meV more in the first or 8 meV in the second, and that gain is counted. One that runs out of steps may have up to 50 meV left. The size correction (after Kumagai and Oba) uses a static permittivity of 28 to 32 by axis.", "Only the nearest neighbours are listed, so longer bonds may be left out.", "In our tests on nine oxides of Zn, Cd or main-group metals, DD-RSH-CAM's gap was always wider than the measured one, by 0.7 eV on average. So this gap may be too wide, and levels may lie nearer one edge or both than is given.", "The remaining notes are on the crystal's structure and ground state.", "With spin–orbit coupling a gap in r²SCAN is usually too narrow, so it needn't be nearer the real one than the gap without."], "caution": "Some of these results are doubtful; see the notes after them.", "values": {"host_band_gap_eV": 3.48, "stable_charges": [1, 0], "further_charges_may_be_stable": true, "transition_levels": [{"charges": "+1/0", "above_valence_band_eV": 2.86, "below_conduction_band_eV": 0.62}]}, "structure": {"cell": {"a": 10.465, "b": 6.041, "c": 6.094, "beta": 125.32}, "sites": [["Ba", "4i", 0.2489, 0, 0.7459], ["Bi", "2a", 0, 0, 0], ["Sb", "2d", 0, 0.5, 0.5], ["O", "4i", 0.2692, 0, 0.2141], ["O", "8j", 0.0294, 0.2666, 0.2999]], "relaxed_in": "r²SCAN", "starting_structure": "a measured one from the Crystallography Open Database"}, "ground_state": {"method": "r²SCAN", "program": "our DFT code", "energy_above_hull_meV_per_atom": 0, "magnetic_order": "none"}, "notes_on_the_results": {"notes": ["VASP then ran DD-RSH-CAM on two of the defect's structures and on the perfect cell, with the atoms held. Those are the states that were stable in r²SCAN or might become so, and the hybrid hasn't tested any other charge. The valence-band top is the perfect cell's highest level, moved by r²SCAN's step from its k-point to the true top, and the gap of 3.5 eV is DD-RSH-CAM's by our DFT code. These values leave out spin–orbit coupling, which narrows the ground state's gap by 0.26 eV. DD-RSH-CAM's share of exact exchange falls from 100% at short range to 20% at long range, which is the inverse of the crystal's electronic permittivity, and is half way between at 0.4 Å.", "As the Fermi level rises through the gap, the defect's charge goes from +1 to 0. (+1/0) lies 2.86 eV above the valence-band top and 0.62 eV below the conduction-band bottom. No negative state was found to be stable in the gap (but no starting structure put a second electron into the first one's distortion).", "Counting from the valence-band top, the study from r²SCAN's energies, in HSE06's gap of 2.8 eV, has (+1/0) at 2.04 eV. That puts (+1/0) 0.77 eV below HSE06's conduction-band bottom. That study's energy at a charge of 0 isn't plain r²SCAN's, whose self-interaction tends to spread a carrier. The trapped electron's energy is taken from its orbital, as calculated in the same structure without that carrier.", "At a charge of +1, it has 5 O at 2.29 to 2.44 Å, where Ba had 11 O at 2.74 to 3.25 Å (of which 7 O are now 3.28 to 3.74 Å away), and lies 0.7 Å off the site. At a charge of 0, with one unpaired electron and 71% of the atoms' spin on one Bi, it has 5 O at 2.36 to 3.22 Å, where Ba had 11 O at 2.74 to 3.25 Å (of which 7 O are now 3.08 to 3.68 Å away), and lies 0.4 Å off the site.", "With self-interaction taken out, the study in r²SCAN traps an electron 0.77 eV from the conduction-band bottom, at a charge of 0. Methods can differ by half an eV or more on such a carrier, even on one structure.", "No run was made at a negative charge, since the search stops where PBEsol shows no level of the defect's own for more electrons, so such a state isn't ruled out.", "The remaining notes are on the crystal's structure and ground state.", "Without spin–orbit coupling, a wide gap in r²SCAN of an oxide of Bi is typically within about 10% of the measured edge of absorption."]}, "run_times": {"this_property": ["Our DFT code, r²SCAN DFPT permittivity and Born charges with their ground state (10 atoms, 4×4×4 k-mesh, further k-points of its own for the field's response): 17 s on 16 vCPUs (AMD EPYC).", "Our DFT code, RPA@r²SCAN dielectric matrix at one q-point with its ground state (10 atoms, 4 k-points, 656 empty bands, 150 eV screening cutoff): 11 s on 16 vCPUs (AMD EPYC).", "Our DFT code, DD-RSH-CAM single point (10 atoms, 4×4×4 k-mesh): 43 s on 16 vCPUs (AMD EPYC).", "Our DFT code, DD-RSH-CAM's screened stand-in single point with band energies (10 atoms, 4×4×4 k-mesh, bands at 3 k-points): 59 s on 16 vCPUs (AMD EPYC).", "Our DFT code, r²SCAN single point (10 atoms, 4×4×4 k-mesh): 8 s on 4 vCPUs (AMD EPYC).", "Our DFT code, HSE06 single point with band energies (10 atoms, 4×4×4 k-mesh, bands at 3 k-points): 40 s on 16 vCPUs (AMD EPYC).", "Our DFT code, r²SCAN single point with band energies (10 atoms, 5×5×5 k-mesh, bands at 4 k-points): 10 s on 4 vCPUs (AMD EPYC).", "Our DFT code, r²SCAN DFPT Γ-point phonons, permittivity and Born charges with their ground state (10 atoms, 4×4×4 k-mesh, further k-points of its own for the field's response): 22 s on 16 vCPUs (AMD EPYC).", "pydefect, finite-size charge corrections, 16 runs: 2 to 4 s each on 4 vCPUs, summing to 40 s.", "Its runs, timed or not, include those on the perfect crystal, and the semilocal search for the defect's structures."]}}